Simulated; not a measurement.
{"formula": "LiYMo2O8", "space_group": "I-4", "property": "refractive index and optical absorption", "method": {"name": "r²SCAN by independent particles, moved to HSE06's gap, without excitons, local fields, phonons or spin–orbit coupling", "program": "dft", "known_error": "In our tests on 54 crystals with direct gaps over 1.2 eV, it missed the refractive index measured below the gap by 3% on average, while Abbe numbers were about a quarter too high, and absorption near the edge was often only half the measured."}, "notes": ["The onsets share the error of HSE06's gap. In our tests on 35 oxides of early transition metals to which it gave over 4 eV, HSE06's gap was always wider than the measured one, mostly an edge of absorption, by 1.0 eV on average.", "The remaining notes are on the crystal's structure and ground state.", "In a wide-gap oxide of Ti, V, Nb, Ta, Mo or W, the gap in r²SCAN is typically 0 to 15% below the measured edge of absorption, by our tests."], "structure": {"cell": {"a": 5.134, "c": 11.064}, "sites": [["Li", "2a", 0, 0, 0], ["Y", "2c", 0, 0.5, 0.25], ["Mo", "2b", 0, 0, 0.5], ["Mo", "2d", 0, 0.5, 0.75], ["O", "8g", 0.1544, 0.244, 0.4113], ["O", "8g", 0.1597, 0.7475, 0.8346]], "relaxed_in": "r²SCAN", "starting_structure": "a calculated one from the Materials Project"}, "values": {"refractive_index_at_long_wavelengths": 2.13, "electronic_permittivity": 4.52, "refractive_index_at_589_nm": 2.19, "refractive_index_at_589_nm_by_polarisation": {"across c": 2.21, "along c": 2.13}, "birefringence_at_long_wavelengths": 0.075, "birefringence_at_589_nm": 0.081, "abbe_number": 27, "onset_of_direct_absorption_at_1_per_μm_eV": 4.73, "onset_above_band_gap_eV": 0.11, "onset_of_direct_absorption_at_10_per_μm_eV": 5.1, "direct_absorption_at_589_nm_per_μm": 0, "efficiency_of_an_ideal_solar_cell_0.5_μm_thick_by_direct_absorption_percent": 0.0}, "ground_state": {"method": "r²SCAN", "program": "dft", "energy_above_hull_meV_per_atom": 4, "magnetic_order": "none"}, "notes_on_the_results": {"notes": ["Every transition is moved up by 1.06 eV, which makes the least direct gap 4.62 eV, as in HSE06. That is also its band gap.", "The transition across r²SCAN's least direct gap, at Γ, is weak: its Kane energy 2|p|²/m is 0.04 eV, as a mean over polarisations (0.05 across c and 0.00 along c). That is summed over the 2 transitions within about 0.03 eV of the lowest. The first transition at that point whose mean Kane energy is 1 eV or more lies 0.84 eV higher.", "Some polarisation reaches 1 per μm at 4.71 eV, and at 4.80 eV all of them do, a spread of 0.08 eV. By axis, it is first reached at 4.71 eV across c and 4.80 eV along c.", "Up to 12 eV, the mean ε₂, smoothed by 0.1 eV, has peaks of 6.6 at 5.9 eV and 7.2 at 8.9 eV."]}, "run_times": {"this_property": ["HSE06 single point with band energies (12 atoms, 32 k-points, bands at 4 k-points): 11 s on 16 vCPUs (Intel Xeon).", "r²SCAN single point with independent-particle optics (12 atoms, 128 k-points, 94 bands, k·p interpolation between the k-points): 59 s on 4 vCPUs (Intel Xeon).", "r²SCAN single point with independent-particle optics (12 atoms, 128 k-points, 1 k-point for the optics, 36 empty bands): 21 s on 4 vCPUs (Intel Xeon).", "Together these used 8.3 vCPU-minutes."]}}